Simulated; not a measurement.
{"formula": "ZrH2S", "space_group": "R3m", "property": "relaxed structure and formation energy", "method": {"name": "r²SCAN", "program": "dft", "known_error": "On compounds other than oxides and halides in our tests, it missed measured formation enthalpies by 0.06 eV per atom and volumes by 1.6% on average. Its competing phases and elements may have used any of our builds. Put on one zero, their energies agreed within 0.13 meV per atom in nine of ten, but about one magnetic run in fifty ended in another state."}, "notes": ["A learned potential took the relaxation's first steps, and DFT finished it. No distortion of lower symmetry was looked for, except any that an order of spins or orbitals brings, so the crystal may be unstable against one.", "The hull is built from a list of measured and predicted phases of these elements, in the same method. Most of those were relaxed by a learned potential and then loosely by DFT, which in a few left the potential's cell as it was.", "In our tests the cohesive energies of 22 transition metals missed by 0.4 eV per atom on average, and a compound carries its elements' errors in proportion.", "The formation energy leaves out zero-point energy, which matters with so much hydrogen.", "A label such as H1 counts that element's sites, in the structure's order.", "The formation energy is relative to ω-Zr (lower in r²SCAN than its usual form), H₂ molecules and orthorhombic S₈."], "caution": "Some of these results are doubtful; see the notes after them.", "structure": {"cell": {"a": 3.459, "c": 13.136}, "sites": [["Zr", "3a", 0, 0, 0], ["H", "3a", 0, 0, 0.3092], ["H", "3a", 0, 0, 0.607], ["S", "3a", 0, 0, 0.7952]], "relaxed_in": "r²SCAN", "before_relaxation": {"source": "a guess, made by putting other elements into another crystal's structure, and relaxing or resizing it with learned potentials", "space_group": "R3m", "cell": {"a": 3.472, "c": 13.119}, "sites": [["Zr", "3a", 0, 0, 0], ["H", "3a", 0, 0, 0.3124], ["H", "3a", 0, 0, 0.6081], ["S", "3a", 0, 0, 0.7951]]}}, "values": {"formation_energy_eV_per_atom": -1.027, "energy_above_hull_meV_per_atom": 0, "cohesive_energy_eV_per_atom": 4.36, "band_gap_eV": 0.46, "gap_is_direct": false, "least_direct_gap_eV": 0.67, "density_g_per_cm3": 4.59, "volume_Å3_per_atom": 11.34, "magnetic_order": "none", "dimensions_of_bonding": 3, "is_polar": true, "nearest_neighbours_Å": {"Zr–H": 2.02, "H–H": 2.05, "H–S": 2.47}, "neighbours": {"Zr": "6 H (3 at 2.02 and 3 at 2.15 Å) and 4 S (3 at 2.62 and 1 at 2.69 Å)", "H1": "3 Zr at 2.02 Å", "H2": "3 H at 2.05 Å and 3 Zr at 2.15 Å", "S": "1 H at 2.47 Å and 4 Zr (3 at 2.62 and 1 at 2.69 Å)"}, "shortest_distances_of_other_pairs_Å": {"Zr–Zr": 3.46}, "lowest_mixture_of_other_formulas": [{"formula": "Zr2S3", "space_group": "C2/m", "share_of_atoms": 0.417, "formation_energy_eV_per_atom": -1.866, "structure_is_by_analogy": true}, {"formula": "H2", "share_of_atoms": 0.333}, {"formula": "ZrH2", "space_group": "I4/mmm", "share_of_atoms": 0.25, "formation_energy_eV_per_atom": -0.633, "structure_is_from": "the Materials Project"}], "energy_above_that_mixture_meV_per_atom": -91}, "notes_on_the_results": {"notes": ["With a gap as narrow as this crystal's, r²SCAN can put the wrong valley lowest, as it does in Ge.", "Through its 6 H and 4 S, Zr shares faces with 6 Zr, and corners with 6 Zr.", "Learned potentials relaxed some other structures of this formula and put them higher, and DFT didn't calculate them. The nearest is in space group Pmmn, and is estimated to lie about 85 meV per atom higher.", "The relaxed crystal is itself among the listed phases, one built by analogy with a form of ZrH₂Se.", "No moments survive from a start with parallel spins.", "The band gap is indirect, from the zone-boundary point k = (0, 0, 1.5) to a point near k = (0.09, 0, 0.58). The least direct gap lies at Γ. Here k is in the reciprocal axes of the conventional cell.", "In r²SCAN, a gap as narrow as this crystal's is often half the real one, or less."]}, "run_times": {"relaxation_and_ground_state": ["The learned potential PET-MAD, first guess at the structure, which DFT may not use (4 atoms): 13 s on 4 vCPUs (AMD EPYC).", "r²SCAN single point, 2 runs (4 atoms): 5 s (196 k-points, spin-polarised) and 6 s (1,024 k-points) on 4 vCPUs.", "r²SCAN relaxation (4 atoms, 500 k-points, 7 steps): 7 s on 4 vCPUs (AMD EPYC).", "r²SCAN single point with band energies, 4 runs (4 atoms, 675 k-points): from 5 s (bands at 17 k-points) to 8 s (bands at 265 k-points) on 4 vCPUs, summing to 24 s.", "Together these used 3.7 vCPU-minutes."]}}